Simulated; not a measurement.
{"formula": "Na2ZnSi2O6", "space_group": "Fdd2", "property": "Pockels effect", "method": {"name": "r²SCAN perturbation theory for χ⁽²⁾, the Raman tensors, the Born charges and the vibrations at Γ, in a clamped cell at 0 K and at low optical frequency", "program": "The DFT code for χ⁽²⁾, the Raman tensors and the refractive indices for the vibrations, the Born charges and the clamped permittivity for the crystal's structure, with our own scripts for combining those by Veithen, Gonze and Ghosez's formula", "known_error": "In our tests on ten bulk crystals with gaps over 1.5 eV in r²SCAN, a main entry was typically 16% from the measured one and 0.6 to 1.3 times it, but three or four times off against films of AlN and GaN, and other entries were rougher."}, "notes": ["r is in Voigt's notation, with x, y and z along a, b and c. Symmetry gives the entries that aren't listed, and all change sign in the inverted crystal.", "Each largest value is over all polarisations of the light and directions of the field. The field's sense, which isn't given, is the one that makes r positive, and its parts' signs follow that.", "A field E changes the refractive index n by −n³rE/2.", "r²SCAN can make the gap of an oxide of Zn far too narrow and the electrons' response too large, as in our tests it made ZnO's d₃₃ three times what Zu et al. (arXiv:2304.14532) measured.", "The remaining notes are on the crystal's structure and ground state.", "The gap in r²SCAN is typically 20 to 30% too narrow, by our tests."], "values": {"largest_r_pm_per_V": 0.95, "largest_n3r_pm_per_V": 3.75, "largest_n3r_over_the_permittivity_along_the_field_pm_per_V": 0.53, "of_the_largest_r": {"light_polarised": "along b", "field": "along c", "electrons_part_pm_per_V": -0.03, "ions_part_pm_per_V": 0.98, "clamped_permittivity_along_the_field": 7.03, "vibrations_that_give_most": [{"frequency_cm-1": 126, "part_pm_per_V": 0.74, "kinetic_energy": "59% on O, 31% on Na and 10% on Si"}, {"frequency_cm-1": 404, "part_pm_per_V": -0.52, "kinetic_energy": "82% on O and 11% on Si"}, {"frequency_cm-1": 437, "part_pm_per_V": 0.32, "kinetic_energy": "69% on O and 31% on Si"}]}, "r_pm_per_V": {"r23": 0.95, "r13": 0.69, "r42": 0.27, "r33": 0.24, "r51": 0.06}, "electrons_parts_pm_per_V": {"r23": -0.03, "r13": 0.11, "r42": -0.03, "r33": -0.12, "r51": 0.11}, "ions_parts_pm_per_V": {"r23": 0.98, "r13": 0.58, "r42": 0.31, "r33": 0.36, "r51": -0.05}, "refractive_indices_for_light_polarised": {"along a": 1.584, "along b": 1.582, "along c": 1.589}}, "structure": {"cell": {"a": 7.11, "b": 21.394, "c": 7.393}, "sites": [["Na", "16b", 0.0178, 0.1726, 0], ["Zn", "8a", 0, 0, 0.0242], ["Si", "16b", 0.0357, 0.1668, 0.548], ["O", "16b", 0.0275, 0.2677, 0.1326], ["O", "16b", 0.0473, 0.4216, 0.6524], ["O", "16b", 0.0963, 0.1184, 0.7143]], "relaxed_in": "r²SCAN", "starting_structure": "a measured one from the Crystallography Open Database"}, "ground_state": {"method": "r²SCAN", "program": "dft", "energy_above_hull_meV_per_atom": 0, "magnetic_order": "none"}, "notes_on_the_results": {"notes": ["The electrons' response keeps r²SCAN's own gap, which is about 4.7 eV on its k-mesh, though a mesh can miss the band edges. The cell is clamped, as above its acoustic resonances, so the part that a piezoelectric strain adds is left out.", "The product n³r is largest for about the same light and field as r.", "The ratio of n³r to the clamped permittivity along the field is largest for about the same light and field as r.", "The structure was relaxed with older ones. The vibrations and the Born charges have the older ones too."]}, "run_times": {"this_property": ["r²SCAN DFPT Γ-point phonons, permittivity and Born charges with their ground state (22 atoms, 48 k-points, further k-points of its own for the field's response): 3.9 min on 4 vCPUs (Intel Xeon 6975P-C).", "r²SCAN DFPT Raman tensors and χ⁽²⁾ with their ground state (22 atoms, 9 k-points, further k-points of its own for the field's response): 82 s on 16 vCPUs (Intel Xeon).", "Together these used 37 vCPU-minutes."]}}